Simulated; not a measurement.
{"series": "CH₃OH splitting across In–O in amorphous films", "what_changes": "the film", "about": "These values are gathered from the members' own records, and the series may have further members that aren't given here. A pair of members is compared in the methods that have both. The methods disagree on it if two put it in opposite orders, each by more than any stated margin, and it's otherwise too close to tell if one is within that margin. Signs are counted likewise. A percentage is null where the mean size is within the margin. Agreement between methods doesn't show that they're right.", "quantities": [{"quantity": "the lowest energy of reaction, in eV", "methods_and_checks": ["Plane-wave PAW DFT in VASP 6.6.1, at Γ, in periodic amorphous cells with no surface, which a learned potential quenched or annealed and DFT relaxed. The learned potential PET-MAD searched the bonds, and r²SCAN+rVV10 repeated a few. The other methods are single points at its structures. A molecule H–Y splits across a bond M–X, to give M–Y and X–H. It reacts, with no second one to help it, and energies have no zero-point term. A top is a path's highest saddle, and its barrier counts from the lowest minimum found before it, inside the film. A lowest value is among the few bonds that DFT repeated, and a typical one is a mean over about three near the potential's median. Energies over the free gas include the strain of making room in a cell of fixed volume, which a surface would spare, and which can outweigh the bonds' own energies in a dense film or for a large molecule. At a metal, Y usually ends among several cations, of which M is only one and needn't be the nearest, so a film's different bonds can give much the same products. In a silicate X may have no second Si, so that the reaction there cuts no bridge between two Si. These reactions missed our thin check against measurements: the lowest energies of reaction were about 1.1 eV (530%) too low, the measured ones lay between our lowest and typical ones, and one of three orders was wrong. In small molecules all four functionals put such tops about 0.2 eV (15%) under CCSD(T)'s, so their agreement doesn't bound the error. A typical value is also unsure by about 0.2 eV (11 to 27%), from the choice of bonds. In films with a metal, a harder search moved values by up to 0.4 eV (about half their size), and a large molecule's typical ones by far more."], "members": [{"member": "amorphous InGaZnO₄", "note": "M and X stay bonded.", "r²SCAN+rVV10": 0.02, "r²SCAN": 0.57, "rev-vdW-DF2": 0.58, "PBE0-D3(BJ)": 0.12}, {"member": "amorphous In₂O₃", "note": "M and X stay bonded.", "r²SCAN": 0.93, "rev-vdW-DF2": 1.12, "PBE0-D3(BJ)": 0.19}]}, {"quantity": "a typical energy of reaction, in eV", "methods_and_checks": ["Plane-wave PAW DFT in VASP 6.6.1, at Γ, in periodic amorphous cells with no surface, which a learned potential quenched or annealed and DFT relaxed. The learned potential PET-MAD searched the bonds, and r²SCAN+rVV10 repeated a few. The other methods are single points at its structures. A molecule H–Y splits across a bond M–X, to give M–Y and X–H. It reacts, with no second one to help it, and energies have no zero-point term. A top is a path's highest saddle, and its barrier counts from the lowest minimum found before it, inside the film. A lowest value is among the few bonds that DFT repeated, and a typical one is a mean over about three near the potential's median. Energies over the free gas include the strain of making room in a cell of fixed volume, which a surface would spare, and which can outweigh the bonds' own energies in a dense film or for a large molecule. At a metal, Y usually ends among several cations, of which M is only one and needn't be the nearest, so a film's different bonds can give much the same products. In a silicate X may have no second Si, so that the reaction there cuts no bridge between two Si. These reactions missed our thin check against measurements: the lowest energies of reaction were about 1.1 eV (530%) too low, the measured ones lay between our lowest and typical ones, and one of three orders was wrong. In small molecules all four functionals put such tops about 0.2 eV (15%) under CCSD(T)'s, so their agreement doesn't bound the error. A typical value is also unsure by about 0.2 eV (11 to 27%), from the choice of bonds. In films with a metal, a harder search moved values by up to 0.4 eV (about half their size), and a large molecule's typical ones by far more."], "members": [{"member": "amorphous InGaZnO₄", "note": "It's over 3 bonds. The potential found a path of this reaction's own at only 12 of 24 random bonds. M and X stay bonded at 2 of them. A doubt at one of them: With the gas taken from the path's start, the film relaxes to a form 0.34 eV over its first, so energies over the bare film may be too high by as much, and the barrier off by as much. A doubt at one of them: With the gas taken from the path's start, the film relaxes to a form 2.81 eV over its first, so energies over the bare film may be too high by as much, and the barrier off by as much.", "r²SCAN+rVV10": 2.12, "r²SCAN": 2.68, "rev-vdW-DF2": 2.7, "PBE0-D3(BJ)": 2.23}, {"member": "amorphous In₂O₃", "note": "It's over 3 bonds. The potential found a path of this reaction's own at only 12 of 24 random bonds. M and X stay bonded at 2 of them. A doubt at one of them: With the gas taken from the path's start, the film relaxes to a form 3.26 eV over its first, so energies over the bare film may be too high by as much. A doubt at one of them: With the gas taken from the path's start, the film relaxes to a form 1.21 eV over its first, so energies over the bare film may be too high by as much.", "r²SCAN+rVV10": 3.03, "r²SCAN": 3.58, "rev-vdW-DF2": 3.6, "PBE0-D3(BJ)": 2.89}], "agreement": {"margin": 0.1, "all methods": {"on_each_member's_sign": {"agree": 2, "disagree": 0}, "on_each_pair's_order": {"agree": 1, "disagree": 0}}, "r²SCAN against r²SCAN+rVV10": {"on_each_member's_sign": {"agree": 2, "disagree": 0}, "on_each_pair's_order": {"agree": 1, "disagree": 0}, "mean_difference": 0.555, "mean_absolute_difference_as_percent_of_the_mean_size": 21.6, "mean_absolute_difference_in_changes_between_members_as_percent_of_their_mean_size": 1.1}, "rev-vdW-DF2 against r²SCAN+rVV10": {"on_each_member's_sign": {"agree": 2, "disagree": 0}, "on_each_pair's_order": {"agree": 1, "disagree": 0}, "mean_difference": 0.575, "mean_absolute_difference_as_percent_of_the_mean_size": 22.3, "mean_absolute_difference_in_changes_between_members_as_percent_of_their_mean_size": 1.1}, "PBE0-D3(BJ) against r²SCAN+rVV10": {"on_each_member's_sign": {"agree": 2, "disagree": 0}, "on_each_pair's_order": {"agree": 1, "disagree": 0}, "mean_difference": -0.015, "mean_absolute_difference_as_percent_of_the_mean_size": 4.9, "mean_absolute_difference_in_changes_between_members_as_percent_of_their_mean_size": 27.5}}}]}